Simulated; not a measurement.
{"formula": "AgPO3", "space_group": "P2_1/c", "property": "point defect", "of": {"defect": "N on O's site", "site": ["O", "4e", 0.4335, 0.6309, 0.2868]}, "method": {"name": "r²SCAN supercell at one k-point, searched from several starting structures in PBEsol, relaxed in VASP, given its energies by single points in our DFT code, corrected for its size, and set against HSE06's band edges", "program": "VASP 6.6.1 for the supercells' structures, with our DFT code for their energies, our DFT code for the band edges and the permittivity, and pydefect 0.10.1 for the correction", "known_error": "Twenty-four acceptors' levels were 0.26 eV from measured ones on average, and mostly too deep, and localised holes were up to 0.8 eV too deep; formation energies were 0.5 eV off for Schottky and Frenkel pairs, nearly all in halides, and a like calculation of neutral oxygen vacancies was 0.8 eV off. All those tests but the oxygen vacancies' had VASP's energies for the supercells, and not our DFT code's. The cells weren't relaxed again in our DFT code, which would usually change the energies only slightly. A capture's relaxation and emission peak are more sensitive to that."}, "notes": ["N₂ and O₂ are taken as no richer than at 1000 K and 1 bar, and all else is at 0 K.", "The remaining notes are on the crystal's structure and ground state.", "A crystal with this formula and space group has been made, but this one began from another, predicted structure, and needn't have the same arrangement of atoms.", "r²SCAN puts Cu's and Ag's filled d levels too high, so such a compound's gap is typically 0.8 to 1.5 eV too narrow, and can close."], "caution": "Some of these results are doubtful; see the notes after them.", "values": {"host_band_gap_eV": 3.82, "stable_charges": [0, -1], "further_charges_may_be_stable": true, "transition_levels": [{"charges": "0/-1", "above_valence_band_eV": 1.24, "below_conduction_band_eV": 2.58, "kind": "hole localised at the defect"}], "formation_energy_with_fermi_level_at_valence_band_top_eV": {"0": 3.02, "-1": 4.26}, "formation_energy_with_fermi_level_in_mid_gap_eV": 2.35, "growth_for_these_energies": {"favours_the_defect": "most", "chemical_potentials_from_elements_at_0_K_eV": {"N": -1.03, "O": -2.11}, "in_equilibrium_with": ["elemental Ag", "N₂ gas at 1000 K and 1 bar", "solid P₂O₅ from the Materials Project"]}, "unpaired_electrons": {"0": 1, "-1": 0}, "capture_of_a_carrier": {"charge_before": 0, "captures": "electron", "zero_phonon_line_eV": 2.59, "relaxation_energy_eV": 0.78, "mean_phonon_energy_meV": 65, "huang_rhys_factor": null, "classical_barrier_to_nonradiative_capture_eV": 1.04, "emission_peak_if_radiative_eV": 1.8, "emission_width_at_300_K_eV": 0.58}}, "structure": {"cell": {"a": 5.825, "b": 4.278, "c": 11.272, "beta": 109.72}, "sites": [["Ag", "4e", 0.1685, 0.139, 0.4222], ["P", "4e", 0.3563, 0.6277, 0.6709], ["O", "4e", 0.1174, 0.4928, 0.6679], ["O", "4e", 0.4335, 0.6309, 0.2868], ["O", "4e", 0.3842, 0.7256, 0.0565]], "relaxed_in": "r²SCAN", "starting_structure": "a calculated one from the Alexandria database"}, "ground_state": {"method": "r²SCAN", "program": "our DFT code", "energy_above_hull_meV_per_atom": 14, "magnetic_order": "none"}, "notes_on_the_results": {"notes": ["Charges from +1 to −1 were calculated, in a supercell of 80 atoms whose images lie 10.4 Å apart. There, at one mean-value k-point, away from Γ, VASP relaxed eleven defect structures with PBEsol, and then, with r²SCAN, the best at each charge that the defect held. A relaxation stops, often at its first step in the second functional, once it is predicted to gain under 4 meV more in the first or 8 meV in the second, and that gain is counted. One that runs out of steps may have up to 50 meV left. The size correction (after Kumagai and Oba) uses a static permittivity of 7.1 to 10.5 by axis. Of three sites it is on the one that is lowest at a charge of −1, by 0.41 and 0.66 eV in PBEsol. Its other charges were started only there, and on another site its levels may differ.", "Aligned by the mean electrostatic potential, HSE06's valence-band top lies 0.89 eV below r²SCAN's, and its conduction-band bottom 0.42 eV above r²SCAN's, whose gap is 2.51 eV with the supercell's settings. Unless it is said below, a deep level stays put while those edges move, so its depth changes by that edge's shift.", "The formation energies and levels are from single points in our DFT code with r²SCAN, at the same k-point, on the structures that VASP relaxed: the perfect cell's and the defect's at charges of +1, 0 and −1, and also as the trapped hole distorts it. The elements' energies are our DFT code's too, as the chemical potentials are. The structures, the spins, the orbitals that decide which states count and the relaxation that follows a capture are VASP's. So are r²SCAN's own gap and band edges above, and the energy by which the perfect crystal traps a carrier, which therefore compares only roughly with the energies here.", "At the level (0/−1) the hole is localised on a pair of Ag that were 3.16 Å apart. Its energy is taken from the orbital that it empties, in the distorted cell with that orbital filled, since r²SCAN would spread it out, and moves with the valence-band top from r²SCAN to HSE06. It isn't known whether the defect can turn positive, since no starting structure put a second hole into the first one's distortion.", "At a charge of −1, it has 2 P at 1.58 Å, where O had 2 P at 1.60 Å. At a charge of 0 the defect has the localised hole. It is shared by two Ag, which close from 3.16 to 2.83 Å and hold 37% and 32% of its orbital.", "At a charge of 0 the defect can capture an electron from the conduction-band bottom, which frees 2.59 eV. The atoms then move, by 4.7 amu^½ Å in mass-weighted distance, and give 0.78 eV to phonons, so the emission peaks at 1.80 eV. Of that relaxation, 0.34 eV is the correction for the cell's size, mostly for the ions' polarisation beyond it. The motion and its forces are only those within the cell. By the forces that set off that motion, the phonons' mean energy is 65 meV, and so the Huang–Rhys factor is 12. That makes the band 0.53 eV wide at half its height in the cold, and 0.58 eV at 300 K. The two states' parabolas cross 1.0 eV up, which is the classical barrier to capture without light. Any error in HSE06's gap passes into these energies. Stiff modes rule the phonons' mean energy, and far softer ones the atoms' motion, so that Huang–Rhys factor can't be trusted. In our tests in GaN, this method's emission peaks were 0.15 to 0.9 eV too low.", "By this method a hole also traps itself in the perfect crystal, by 0.66 eV, so no more than the rest of its depth binds it to the defect.", "With the Fermi level at the valence-band top, the formation energy is 4.23 eV at a charge of +1. By these runs that charge is never stable, and in a larger cell the defect may not keep it.", "Only the nearest neighbours are listed, so longer bonds may be left out. HSE06 often makes so wide a gap too narrow, by a few tenths of an eV or, in the widest, by over 2 eV, so levels may lie further from one edge or both than is given, and one just inside the true gap may be missed. The edges' error also passes into the formation energies of charged states, and of those with a shallow or localised carrier.", "The remaining notes are on the crystal's structure and ground state.", "The crystal's relaxation moved far from the starting structure.", "The crystal lies 14 meV per atom above another structure of this formula, a measured one (COD 2229539) in space group P2_1/c too but with its atoms arranged differently."]}, "run_times": {"this_property": ["Our DFT code, r²SCAN single point (20 atoms, 36 k-points): 13 s on 4 vCPUs (Intel Xeon).", "Our DFT code, r²SCAN single point (20 atoms, 150 k-points): 10 s on 16 vCPUs (Intel Xeon).", "Our DFT code, HSE06 single point (20 atoms, 40 k-points): 70 s on 16 vCPUs (Intel Xeon).", "Our DFT code, r²SCAN single point with band energies (20 atoms, 80 k-points, bands at 4 k-points): 25 s on 4 vCPUs (Intel Xeon).", "Our DFT code, r²SCAN DFPT Γ-point phonons, permittivity and Born charges with their ground state (20 atoms, 60 k-points, further k-points of its own for the field's response): 87 s on 16 vCPUs (Intel Xeon).", "pydefect, finite-size charge corrections, 18 runs: 1 to 4 s each on 4 vCPUs (AMD EPYC), summing to 38 s.", "Our DFT code, r²SCAN single point, 5 runs (80 atoms, 1 k-point): from 22 s to 49 s (spin-polarised) on 4 vCPUs (Intel Xeon), summing to 2.5 min.", "Our DFT code, r²SCAN single point with band energies (20 atoms, 80 k-points, bands at 14 k-points): 15 s on 4 vCPUs (Intel Xeon).", "Its runs, timed or not, include those on the perfect crystal, and any on an element, but not those behind its hull of competing phases."]}}